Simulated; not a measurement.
{"formula": "Cu14ZnGa", "space_group": "Amm2", "property": "relaxed structure and formation energy", "method": {"name": "r²SCAN", "program": "dft", "known_error": "On alloys and other crystals with few anions or none in our tests, it missed measured formation enthalpies by 0.05 eV per atom and volumes by 1.5% on average. Its competing phases and elements may have used any of our builds. Put on one zero, their energies agreed within 0.13 meV per atom in nine of ten, but about one magnetic run in fifty ended in another state."}, "notes": ["A learned potential took the relaxation's first steps, and DFT finished it. No distortion of lower symmetry was looked for, except any that an order of spins or orbitals brings, so the crystal may be unstable against one.", "The hull is built from a list of measured and predicted phases of these elements, in the same method. Most of those were relaxed by a learned potential and then loosely by DFT, which in a few left the potential's cell as it was.", "In our tests the cohesive energies of 22 transition metals missed by 0.4 eV per atom on average, and a compound carries its elements' errors in proportion.", "The states at the Fermi level are averaged over about 0.1 eV.", "A label such as Cu1 counts that element's sites, in the structure's order.", "The formation energy is relative to fcc Cu, hcp Zn and α-Ga.", "Our list of phases has no other structure of this formula, so none was compared."], "structure": {"cell": {"a": 8.329, "b": 5.155, "c": 8.758}, "sites": [["Cu", "2a", 0, 0, 0], ["Cu", "2a", 0, 0, 0.4997], ["Cu", "4c", 0.2473, 0, 0.1692], ["Cu", "4c", 0.2465, 0, 0.6693], ["Cu", "4d", 0, 0.2498, 0.2501], ["Cu", "4e", 0.5, 0.2498, 0.5908], ["Cu", "8f", 0.2466, 0.2496, 0.9204], ["Zn", "2b", 0.5, 0, 0.8412], ["Ga", "2b", 0.5, 0, 0.3411]], "relaxed_in": "r²SCAN", "before_relaxation": {"source": "a calculated one from the Alexandria database", "space_group": "Amm2", "cell": {"a": 8.46, "b": 5.221, "c": 8.888}, "sites": [["Cu", "2a", 0, 0, 0], ["Cu", "2a", 0, 0, 0.4998], ["Cu", "4c", 0.2465, 0, 0.1677], ["Cu", "4c", 0.2457, 0, 0.668], ["Cu", "4d", 0, 0.2496, 0.2502], ["Cu", "4e", 0.5, 0.2497, 0.5883], ["Cu", "8f", 0.2456, 0.2497, 0.919], ["Zn", "2b", 0.5, 0, 0.8386], ["Ga", "2b", 0.5, 0, 0.3386]]}}, "values": {"formation_energy_eV_per_atom": -0.026, "energy_above_hull_meV_per_atom": 20, "cohesive_energy_eV_per_atom": 3.7, "band_gap_eV": 0.0, "states_at_fermi_level_per_eV_per_atom": 0.31, "unenhanced_sommerfeld_coefficient_mJ_per_K2_per_mol_of_atoms": 0.73, "density_g_per_cm3": 9.05, "volume_Å3_per_atom": 11.75, "magnetic_order": "none", "dimensions_of_bonding": 3, "is_polar": true, "nearest_neighbours_Å": {"Cu–Cu": 2.52, "Cu–Ga": 2.54, "Cu–Zn": 2.54}, "neighbours": {"Cu1, Cu2 and Cu5": "12 Cu at 2.52 to 2.58 Å [anticuboctahedron]", "Cu3": "11 Cu at 2.53 to 2.58 Å and 1 Ga at 2.59 Å [cuboctahedron]", "Cu4": "11 Cu at 2.53 to 2.58 Å and 1 Zn at 2.59 Å [cuboctahedron]", "Cu6": "2 Ga at 2.54 Å, 2 Zn at 2.54 Å and 8 Cu at 2.56 to 2.59 Å [anticuboctahedron]", "Cu7": "10 Cu at 2.52 to 2.59 Å, 1 Zn at 2.57 Å and 1 Ga at 2.57 Å [cuboctahedron]", "Zn": "10 Cu (4 at 2.54, 4 at 2.57 and 2 at 2.59 Å) and 2 Ga at 2.58 Å [anticuboctahedron]", "Ga": "10 Cu (4 at 2.54, 4 at 2.57 and 2 at 2.59 Å) and 2 Zn at 2.58 Å [anticuboctahedron]"}, "lowest_mixture_of_other_formulas": [{"formula": "Cu5Ga", "space_group": "P-62m", "share_of_atoms": 0.375, "formation_energy_eV_per_atom": -0.075, "structure_is_by_analogy": true}, {"formula": "Cu", "share_of_atoms": 0.375}, {"formula": "Cu3Zn", "space_group": "Pm-3m", "share_of_atoms": 0.25, "formation_energy_eV_per_atom": -0.076, "structure_is_by_analogy": true}], "energy_above_that_mixture_meV_per_atom": 20}, "notes_on_the_results": {"notes": ["The relaxed crystal is itself among the listed phases, one from Alexandria.", "No lower state came from starting with parallel spins."]}, "run_times": {"relaxation_and_ground_state": ["The learned potential PET-MAD, first guess at the structure, which DFT may not use (16 atoms): 13 s on 4 vCPUs (AMD EPYC).", "r²SCAN single point, 2 runs (16 atoms): 33 s (48 k-points, spin-polarised) and 46 s (180 k-points, light settings) on 4 vCPUs (Intel Xeon).", "r²SCAN single point, 3 runs (16 atoms): from 26 s (180 k-points, spin-polarised, light settings) to 64 s (1,200 k-points) on 16 vCPUs (Intel Xeon), summing to 2.0 min.", "r²SCAN relaxation, 2 runs (16 atoms, 6 steps): 31 s (216 k-points) and 38 s (1,200 k-points) on 16 vCPUs.", "r²SCAN single point with band energies (16 atoms, 256 k-points, bands at 222 k-points): 20 s on 16 vCPUs (AMD EPYC).", "Together these used 62 vCPU-minutes."]}}